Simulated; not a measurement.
{"formula": "CoSi", "space_group": "P2_13", "property": "dilute substitutional solute", "of": {"solute": "Ge"}, "method": {"name": "r²SCAN supercell, relaxed in a fixed cell and corrected for its strain", "program": "dft", "known_error": "In pure non-magnetic metals, plain r²SCAN missed 22 measured heats of solution by 0.13 eV on average and up to 0.5, 32 changes of volume by 0.6 Å³ and up to 3.8, with transition metals' the worst, and 18 bindings with a vacancy by 0.07 eV and up to 0.2, and all three heats at saturation were 0.3 to 0.7 eV too high; no compound was checked."}, "notes": ["One atom of Ge took the place of one of Si or Co in a supercell of 72 atoms that repeats every 9.8 Å, and the atoms were relaxed in the fixed cell. Each of two unlike sites was calculated.", "No site between the atoms was calculated. Each relaxation kept its starting symmetry, so a lower form with less would have been missed. Zero-point motion and the entropy of vibrations are left out."], "caution": "The crystal's structure or ground state is in some doubt; see the notes after the results.", "structure": {"cell": {"a": 4.383}, "sites": [["Co", "4a", 0.1043, 0.1043, 0.1043], ["Si", "4a", 0.4064, 0.4064, 0.4064]], "relaxed_in": "r²SCAN", "starting_structure": "a measured one from the Crystallography Open Database"}, "values": {"replaces": "Si", "heat_of_solution_from_its_element_eV": 0.15, "chemical_potential_of_the_replaced_atom_for_that_heat_from_its_element_eV": -0.96, "heat_of_solution_at_saturation_eV": 0.36, "change_of_volume_Å3_per_solute_atom": 2.8}, "ground_state": {"method": "r²SCAN", "program": "dft", "energy_above_hull_meV_per_atom": 0, "magnetic_order": "none"}, "notes_on_the_results": {"notes": ["Its heat of solution on Si is 0.15 eV, counted from Ge (space group Fd-3m). That is for the growth of the host that favours the solute most, with a chemical potential, counted from the element at 0 K, of −0.96 eV for Si, in equilibrium with elemental Co. It would be 3.73 eV on Co, in the growth that favours each. At saturation the heat on Si is 0.36 eV, with chemical potentials, counted from the elements at 0 K, of −0.21 eV for Ge and −0.96 eV for Si, in equilibrium with solid CoGe (structure by analogy). The higher that is, the less dissolves.", "Relaxing moves the nearest atoms: 7 Co by 0.03 Å outwards on average; 6 Si by 0.02 Å outwards on average. By the cell's stress and the host's bulk modulus, each atom of Ge would swell the crystal by 2.8 Å³, or 26% of a mean atom's volume. No moment was put on the solute.", "With the Ge on Co, a check fails. The electrons or holes that it frees crowd the bands of so small a supercell, which can make its energy far too high. That bears only on a much dearer site's figure.", "The remaining notes are on the crystal's structure and ground state.", "Learned potentials relaxed some other structures of this formula and put them higher, and DFT didn't calculate them, so one may still be lower."]}, "run_times": {"this_property": ["Choice of a supercell: 2 s on 16 vCPUs (AMD EPYC).", "r²SCAN single point, 3 runs (8 atoms, 1,944 k-points): 4 s each on one H100 GPU, summing to 11 s.", "r²SCAN single point, 4 runs (72 atoms): from 2.7 min (3×3×3 k-mesh, spin-polarised) to 6.0 min (6×6×6 k-mesh) on 16 vCPUs, summing to 17 min.", "r²SCAN relaxation in a fixed cell, 4 runs (72 atoms, 3×3×3 k-mesh): from 82 s (4 steps) to 2.0 min (6 steps) on 16 vCPUs (AMD EPYC), summing to 6.2 min.", "Together these used 6.1 vCPU-hours and 11 s of an H100.", "Its runs, timed or not, include those on the perfect crystal, but not any shared ones behind its elements' energies and its competing phases."]}}